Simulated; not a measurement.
{"formula": "Rb7Au5O2", "space_group": "Immm", "property": "refractive index and optical absorption", "method": {"name": "r²SCAN by independent particles, moved to HSE06's gap, without excitons, local fields, phonons or spin–orbit coupling", "program": "dft", "known_error": "In our tests on 54 crystals with direct gaps over 1.2 eV, it missed the refractive index measured below the gap by 3% on average, while Abbe numbers were about a quarter too high, and absorption near the edge was often only half the measured."}, "notes": ["If p, d or f levels of Au form a band edge, spin–orbit coupling mixes them, which can brighten a weak or forbidden transition, though not one that parity forbids, and can shrink the spread between polarisations.", "The onsets share the error of HSE06's gap. In our tests on 150 semiconductors to which it gave 1 to 4 eV, HSE06 missed the measured gap by 0.3 eV on average, and was up to about 1 eV too narrow in ionic ones.", "Coordinates of k are in the reciprocal axes of the conventional cell.", "The remaining notes are on the crystal's structure and ground state.", "In an intermetallic compound, boride, carbide or silicide of a transition metal, the gap in r²SCAN can be too wide as well as too narrow.", "With spin–orbit coupling a gap in r²SCAN is usually too narrow, so it needn't be nearer the real one than the gap without."], "caution": "Some of these results are doubtful; see the notes after them.", "values": {"refractive_index_at_long_wavelengths": 2.12, "electronic_permittivity": 4.48, "refractive_index_at_589_nm": 2.27, "refractive_index_at_589_nm_by_polarisation": {"along a": 2.27, "along b": 2.24, "along c": 2.31}, "birefringence_at_long_wavelengths": 0.06, "birefringence_at_589_nm": 0.071, "abbe_number": null, "onset_of_direct_absorption_at_1_per_μm_eV": 2.31, "onset_above_band_gap_eV": 0.71, "onset_of_direct_absorption_at_10_per_μm_eV": 3.62, "direct_absorption_at_589_nm_per_μm": 0.87, "efficiency_of_an_ideal_solar_cell_0.5_μm_thick_by_direct_absorption_percent": 15.1}, "structure": {"cell": {"a": 5.681, "b": 9.345, "c": 16.535}, "sites": [["Rb", "2a", 0, 0, 0], ["Rb", "4h", 0, 0.2108, 0.5], ["Rb", "8l", 0, 0.278, 0.1669], ["Au", "2d", 0.5, 0, 0.5], ["Au", "4i", 0, 0, 0.3079], ["Au", "4j", 0.5, 0, 0.1523], ["O", "4g", 0, 0.2849, 0]], "relaxed_in": "r²SCAN", "starting_structure": "a measured one from the Crystallography Open Database"}, "ground_state": {"method": "r²SCAN", "program": "dft", "energy_above_hull_meV_per_atom": 4, "magnetic_order": "none"}, "notes_on_the_results": {"notes": ["Every transition is moved up by 0.77 eV, which makes the least direct gap 1.66 eV, as in HSE06. The band gap in HSE06 is 1.60 eV, and without phonons nothing is absorbed between the two.", "The transition across r²SCAN's least direct gap, at the zone-boundary point k = (0, 0, 1), is weak: its Kane energy 2|p|²/m is 0.03 eV, as a mean over polarisations (0.08 along a, 0.00 along b and 0.00 along c). The first transition at that point whose mean Kane energy is 1 eV or more lies 2.25 eV higher.", "Direct absorption that is under 1 per μm, but can still matter in a thick piece, begins at the least direct gap of 1.66 eV.", "Some polarisation reaches 1 per μm at 1.85 eV, and at 2.65 eV all of them do, a spread of 0.80 eV. By axis, it is first reached at 2.65 eV along a, 2.42 eV along b and 1.85 eV along c. In between, the strongest absorption falls back to 1.7 per μm, at 2.54 eV.", "Up to 9 eV, the mean ε₂, smoothed, has a peak of 8.7 at 4.2 eV.", "Light of 589 nm lies above the direct gap, so the index there is the real part of a complex one, which we haven't tested and which can change fast with the wavelength. The mean index rises by 0.0931 from 656 to 486 nm, for an Abbe number of 13.7, which doesn't count, since the crystal absorbs at or near those wavelengths.", "Sunlight (AM1.5G) offers 25.4 mA/cm² above the band gap of 1.60 eV, of which a film 500 nm thick on a mirror, with no reflection at its front, absorbs 12.8 by direct transitions. With only the radiative loss of a perfect absorber with that gap, a film's efficiency would be 15.1%.", "Spin–orbit coupling, which is left out, narrows the least direct gap by 0.11 eV, and may move the onsets by as much."]}, "run_times": {"this_property": ["HSE06 single point with band energies (14 atoms, 45 k-points, bands at 7 k-points): 35 s on 16 vCPUs (AMD EPYC).", "r²SCAN single point with independent-particle optics, 2 runs (14 atoms, 80 k-points): 35 s (1 k-point for the optics, 23 empty bands) and 9.2 min (77 empty bands) on 4 vCPUs (AMD EPYC).", "Together these used 49 vCPU-minutes."]}}